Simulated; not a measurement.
{"formula": "La2MgBi4", "space_group": "P-4m2", "property": "orbital make-up of the electronic states", "method": {"name": "r²SCAN+rVV10, with Löwdin's projections of the states", "program": "our DFT code", "known_error": "In our tests on 61 crystals, our DFT code and VASP agreed within 0.05 eV on a centre and 1 point on a share nine times in ten, but another choice of orbitals often changes a share by 10 to 60% of itself, and typically moves a centre by 0.1 eV, or by 0.3 for an early metal's d and 0.7 for a metal's p."}, "notes": ["Our DFT code projects the states on free atoms' orbitals, made orthogonal by Löwdin's method, and our own script averages over energy, so counts and shares are approximate.", "A shell's centre is the mean energy of the middle 80% of its filled states, over all its element's atoms, and its marks are the means around their 10% and 90% points. Its count includes its share of the bonds, so a formally empty shell has one too.", "Energies are from the Fermi level, and states are counted down to −12 eV, or −17 for La 5d, Bi 6s and Bi 6p. A shell may have gaps between its marks, so its centre is a mean and needn't be a level. Weight in a distant band can pull a mark far out, and the centre too.", "Densities of states are of both spins, and are converged to about 5%, except beside narrow peaks and in dips. Those at the Fermi level are averaged over about 0.1 eV, so beside a steep edge they take in its tail.", "The rest of the states lies in shells that aren't named, such as most elements' outer s, or in no orbital, as between the atoms. Most metals' empty p shells aren't projected on, so their neighbours' counts and shares take in part of that weight.", "The d shell of La is wide enough to take in part of the neighbours' states, so its weight in the filled states and at the Fermi level can be too high.", "The f shell of La is empty in the free atom, so its count is mixed in from other states, and its weight in the filled states and at the Fermi level depends much on the projection.", "These states are calculated without spin–orbit coupling, which would split Bi 6p."], "values": {"filled_shells": {"La 5d": {"electrons_per_atom": 2.1, "centre_eV": null, "lower_mark_eV": null, "upper_mark_eV": -0.5}, "La 4f": {"electrons_per_atom": 0.2, "centre_eV": -0.93, "lower_mark_eV": -3.7, "upper_mark_eV": -0.2}, "Bi 6s": {"electrons_per_atom": 1.7, "centre_eV": -10.28, "lower_mark_eV": -11.8, "upper_mark_eV": -8.0}, "Bi 6p": {"electrons_per_atom": 3.6, "centre_eV": -1.81, "lower_mark_eV": -4.0, "upper_mark_eV": -0.5}}, "states_at_the_fermi_level_per_eV_per_atom": 0.31, "mean_states_per_eV_per_atom_in_ranges_from_the_fermi_level": {"−1.5 to 0 eV": 0.92, "−0.3 to 0 eV": 0.57, "0 to 0.3 eV": 0.15, "0 to 1.5 eV": 0.18}, "shares_at_the_fermi_level_percent": {"Bi 6p": 71, "La 5d": 18, "La 4f": 6, "Bi 6s": 2, "the rest": 3}, "states_at_the_fermi_level_per_eV_per_atom_of_its_element": {"La 5d": 0.19, "La 4f": 0.069, "Bi 6s": 0.01, "Bi 6p": 0.39}}, "structure": {"cell": {"a": 4.481, "c": 11.359}, "sites": [["La", "2g", 0, 0.5, 0.2622], ["Mg", "1a", 0, 0, 0], ["Bi", "1c", 0.5, 0.5, 0.5], ["Bi", "1d", 0, 0, 0.5], ["Bi", "2g", 0, 0.5, 0.8354]], "relaxed_in": "r²SCAN+rVV10", "starting_structure": "a calculated one, made by putting other elements into a structure from the Materials Project or the Crystallography Open Database and relaxing it with the learned potential PET-OMat"}, "ground_state": {"method": "r²SCAN+rVV10", "program": "our DFT code", "energy_above_hull_meV_per_atom": 34, "magnetic_order": "none"}, "notes_on_the_results": {"notes": ["Part of La 5d lies far down, among the s bands, which pull its lower mark down to −7.5 eV, and can pull its centre too, which comes out at −1.80 eV, so neither is given as a value.", "Within 1.5 eV of the Fermi level the density of states, per eV and atom and averaged over about 0.1 eV, is highest (1.31) at −1.10 eV. It stays above half of that from −2.12 to −0.43 eV, which reaches beyond those 1.5 eV. Within 1.5 eV of the Fermi level it is lowest (0.14) at +0.65 eV."]}, "run_times": {"this_property": ["Our DFT code, r²SCAN+rVV10 single point with density of states (7 atoms, 192 k-points, 1,350-point k-mesh for the density of states): 26 s on 16 vCPUs (AMD EPYC)."]}}